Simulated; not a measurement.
{"material": "WSeTe on MoSSe", "family": "stacked monolayers of transition-metal dichalcogenides", "design": {"first": "MoSSe", "second": "WSeTe"}, "what": "The band offsets of one monolayer on another. The barrier for an electron is the second sheet's conduction edge less the first's, and for a hole the first's valence edge less the second's. Where a sheet's two faces are of different elements, the one named last faces the other sheet. A polar sheet's free structure may be given either way up. No sheet's stability was tested. Structures are Cartesian, in Å.", "method": "Each free sheet is relaxed in r²SCAN+rVV10 within its structure type, after a rough relaxation in PBEsol. Its band edges against the vacuum are HSE06's, with r²SCAN's shift by spin–orbit coupling. A slightly strained common cell, relaxed in r²SCAN+rVV10, adds the dipole that joining makes. It stands for a twisted or incommensurate stack, on which the spacing and binding depend. The sheets' mixing of states and screening of each other are left out, as are excitons, and an alloy is one ordered cell. All is in VASP, without spin polarisation.", "check_against_measurements": {"summary": "Five measured barriers for electrons, all between dichalcogenides of Mo, W or Pt, were missed by 0.07 eV on average, and the difference between two that share a sheet by 0.13 eV, against 0.29 for predicting no change. Three are differences of excitons' energies that neglect their binding, so are probably too small (Baranowski 2017, Catanzaro 2023, Zhao 2024), one is converted from a valence offset (Li 2021, with Goryca 2019's gaps), and the only one from tunnelling spectra was missed by 0.26 eV (Zhang 2025). No polar sheet, no sheet of Zr, Hf or Pd, and no gap or binding energy was checked.", "properties": {"barrier for electrons": {"bar": "missed, with only five measured junctions and four independent changes, where it asks for six of each (their error in a change was 0.13 eV, against 0.29 for predicting none)", "least_change_taken_as_resolved": "0.3 eV"}}, "failed": {"barrier for holes": "an error in a change of 1.12 eV, against a bar of 0.35 and 1.07 for predicting no change, mostly through three doubtful measurements among nine"}}, "first": {"name": "MoSSe", "formula": "MoSeS", "structure_type": "trigonal prisms, like MoS₂", "edges_against_the_facing_vacuum_eV": {"r2SCAN": {"valence": -5.475, "conduction": -3.816}, "HSE06": {"valence": -5.696, "conduction": -3.662}, "HSE06_with_spin_orbit_shift": {"valence": -5.606, "conduction": -3.668}}, "edges_in_this_cell's_zone": ["K", "K"], "gap_eV": 1.938, "least_direct_gap_eV": 1.938, "vacuum_rise_from_far_to_facing_side_eV": -0.748, "before_relaxing": {"symbols": ["S", "Mo", "Se"], "cell": [[3.1571, 0.0, 0.0], [-1.57855, 2.734129, 0.0], [0.0, 0.0, 17.374148]], "positions": [[-0.0, 1.822753, 7.0], [0.0, 0.0, 8.576602], [-0.0, 1.822753, 10.374148]]}, "relaxed": {"symbols": ["S", "Mo", "Se"], "cell": [[3.239897, 0.0, 0.0], [-1.619949, 2.805833, 0.0], [0.0, 0.0, 17.215508]], "positions": [[-0.0, 1.870555, 7.0], [-0.0, 0.0, 8.522285], [-0.0, 1.870555, 10.215508]]}}, "second": {"name": "WSeTe", "formula": "WTeSe", "structure_type": "trigonal prisms, like MoS₂", "edges_against_the_facing_vacuum_eV": {"r2SCAN": {"valence": -4.731, "conduction": -3.255}, "HSE06": {"valence": -4.903, "conduction": -3.104}, "HSE06_with_spin_orbit_shift": {"valence": -4.648, "conduction": -3.154}}, "edges_in_this_cell's_zone": ["K", "K"], "gap_eV": 1.493, "least_direct_gap_eV": 1.493, "vacuum_rise_from_far_to_facing_side_eV": -0.772, "before_relaxing": {"symbols": ["Se", "W", "Te"], "cell": [[3.3667, 0.0, 0.0], [-1.68335, 2.915648, 0.0], [0.0, 0.0, 17.626594]], "positions": [[-0.0, 1.943765, 7.0], [0.0, 0.0, 8.681272], [-0.0, 1.943765, 10.626594]]}, "relaxed": {"symbols": ["Se", "W", "Te"], "cell": [[3.420132, 0.0, 0.0], [-1.710066, 2.961921, 0.0], [0.0, 0.0, 17.471381]], "positions": [[-0.0, 1.974614, 7.0], [-0.0, 0.0, 8.614194], [-0.0, 1.974614, 10.471381]]}}, "alignment": "type II, with electrons in MoSSe and holes in WSeTe, 1.07 eV apart", "barriers_from_first_into_second_eV": {"electron": 0.421, "hole": -0.866}, "stack": {"principal_strains": [[0.0071, 0.0071], [-0.007, -0.007]], "spacing_A": 3.778, "rigid_binding_meV_per_A2": 17.82, "rise_of_second_sheet_by_the_dipole_eV": -0.092, "before_relaxing": {"symbols": ["S", "Mo", "Se", "S", "Mo", "Se", "S", "Mo", "Se", "S", "Mo", "Se", "S", "Mo", "Se", "S", "Mo", "Se", "S", "Mo", "Se", "S", "Mo", "Se", "S", "Mo", "Se", "S", "Mo", "Se", "S", "Mo", "Se", "S", "Mo", "Se", "S", "Mo", "Se", "Se", "W", "Te", "Se", "W", "Te", "Se", "W", "Te", "Se", "W", "Te", "Se", "W", "Te", "Se", "W", "Te", "Se", "W", "Te", "Se", "W", "Te", "Se", "W", "Te", "Se", "W", "Te", "Se", "W", "Te", "Se", "W", "Te"], "cell": [[11.764943, 0.0, 0.0], [-5.882472, 10.188739, 0.0], [0.0, 0.0, 24.115889]], "positions": [[-1.357494, 8.098741, 7.0], [-2.714987, 9.404989, 8.522285], [-1.357494, 8.098741, 10.215508], [1.809991, 7.314992, 7.0], [0.452498, 8.62124, 8.522285], [1.809991, 7.314992, 10.215508], [4.977475, 6.531243, 7.0], [3.619982, 7.837491, 8.522285], [4.977475, 6.531243, 10.215508], [8.14496, 5.747494, 7.0], [6.787467, 7.053742, 8.522285], [8.14496, 5.747494, 10.215508], [-0.452498, 4.963744, 7.0], [-1.809991, 6.269993, 8.522285], [-0.452498, 4.963744, 10.215508], [2.714986, 4.179995, 7.0], [1.357493, 5.486244, 8.522285], [2.714986, 4.179995, 10.215508], [5.882471, 3.396246, 7.0], [4.524978, 4.702495, 8.522285], [5.882471, 3.396246, 10.215508], [9.049956, 2.612497, 7.0], [7.692463, 3.918746, 8.522285], [9.049956, 2.612497, 10.215508], [0.452497, 1.828748, 7.0], [-0.904996, 3.134996, 8.522285], [0.452497, 1.828748, 10.215508], [3.619982, 1.044999, 7.0], [2.262489, 2.351247, 8.522285], [3.619982, 1.044999, 10.215508], [6.787467, 0.26125, 7.0], [5.429974, 1.567498, 8.522285], [6.787467, 0.26125, 10.215508], [4.07248, 9.666239, 7.0], [8.597458, 0.783749, 8.522285], [4.07248, 9.666239, 10.215508], [-4.524979, 8.88249, 7.0], [0.0, 0.0, 8.522285], [-4.524979, 8.88249, 10.215508], [8.153295, 0.17, 17.115889], [9.133707, 1.868123, 15.501695], [8.153295, 0.17, 13.644508], [5.21206, 5.264369, 17.115889], [6.192472, 6.962492, 15.501695], [5.21206, 5.264369, 13.644508], [5.21206, 1.868123, 17.115889], [6.192472, 3.566246, 15.501695], [5.21206, 1.868123, 13.644508], [-0.670412, 8.660615, 17.115889], [6.192472, 0.17, 15.501695], [-0.670412, 8.660615, 13.644508], [2.270824, 6.962492, 17.115889], [3.251236, 8.660615, 15.501695], [2.270824, 6.962492, 13.644508], [2.270824, 3.566246, 17.115889], [3.251236, 5.264369, 15.501695], [2.270824, 3.566246, 13.644508], [2.270824, 0.17, 17.115889], [3.251236, 1.868123, 15.501695], [2.270824, 0.17, 13.644508], [-0.670412, 5.264369, 17.115889], [0.31, 6.962492, 15.501695], [-0.670412, 5.264369, 13.644508], [-0.670412, 1.868123, 17.115889], [0.31, 3.566246, 15.501695], [-0.670412, 1.868123, 13.644508], [5.21206, 8.660615, 17.115889], [0.31, 0.17, 15.501695], [5.21206, 8.660615, 13.644508], [-3.611648, 6.962492, 17.115889], [-2.631236, 8.660615, 15.501695], [-3.611648, 6.962492, 13.644508], [8.153295, 3.566246, 17.115889], [-2.631236, 5.264369, 15.501695], [8.153295, 3.566246, 13.644508]]}, "relaxed": {"symbols": ["S", "Mo", "Se", "S", "Mo", "Se", "S", "Mo", "Se", "S", "Mo", "Se", "S", "Mo", "Se", "S", "Mo", "Se", "S", "Mo", "Se", "S", "Mo", "Se", "S", "Mo", "Se", "S", "Mo", "Se", "S", "Mo", "Se", "S", "Mo", "Se", "S", "Mo", "Se", "Se", "W", "Te", "Se", "W", "Te", "Se", "W", "Te", "Se", "W", "Te", "Se", "W", "Te", "Se", "W", "Te", "Se", "W", "Te", "Se", "W", "Te", "Se", "W", "Te", "Se", "W", "Te", "Se", "W", "Te", "Se", "W", "Te"], "cell": [[11.764943, 0.0, 0.0], [-5.882472, 10.188739, 0.0], [0.0, 0.0, 24.471881]], "positions": [[-1.358241, 8.099423, 7.001547], [-2.715729, 9.405283, 8.517232], [-1.359571, 8.096851, 10.201045], [1.810468, 7.315085, 7.001341], [0.451108, 8.621577, 8.515824], [1.806975, 7.316671, 10.198923], [4.976513, 6.531416, 7.0011], [3.619722, 7.838042, 8.516599], [4.977682, 6.532395, 10.20366], [8.145721, 5.748094, 7.001387], [6.787662, 7.053772, 8.5172], [8.145582, 5.744232, 10.203551], [-0.452936, 4.963153, 7.001225], [-1.810434, 6.269313, 8.51559], [-0.451353, 4.962073, 10.197559], [2.714081, 4.180594, 7.001106], [1.357614, 5.486598, 8.514657], [2.717096, 4.183066, 10.200466], [5.882438, 3.396346, 7.0], [4.525758, 4.703315, 8.516455], [5.883386, 3.396684, 10.206214], [9.05037, 2.613211, 7.001258], [7.692765, 3.918108, 8.516946], [9.050133, 2.610175, 10.204714], [0.452346, 1.82922, 7.000369], [-0.904669, 3.133914, 8.515965], [0.454843, 1.829118, 10.202272], [3.620301, 1.044193, 7.001278], [2.263002, 2.351777, 8.516304], [3.620728, 1.046845, 10.205218], [6.787285, 0.260211, 7.001597], [5.429676, 1.567982, 8.517185], [6.784597, 0.261562, 10.205222], [4.071961, 9.665754, 7.000547], [8.596866, 0.783219, 8.516996], [4.070797, 9.667021, 10.204155], [-4.524526, 8.882311, 7.000529], [-2.4e-05, -0.000221, 8.51719], [-4.525074, 8.882021, 10.204441], [8.153216, 0.170092, 17.471495], [9.13374, 1.868709, 15.84871], [8.154621, 0.170805, 13.97867], [5.211761, 5.264544, 17.471532], [6.192804, 6.962316, 15.848321], [5.212131, 5.26178, 13.979118], [5.212043, 1.868074, 17.471209], [6.191935, 3.565867, 15.848521], [5.212841, 1.867425, 13.977627], [-0.670088, 8.660601, 17.471512], [6.193626, 0.170636, 15.848532], [-0.667252, 8.662356, 13.981797], [2.27101, 6.962548, 17.471636], [3.251944, 8.660931, 15.848499], [2.27288, 6.960656, 13.983798], [2.271101, 3.566018, 17.471566], [3.251744, 5.263389, 15.849304], [2.269495, 3.563513, 13.982701], [2.270437, 0.169953, 17.47157], [3.252018, 1.866943, 15.848835], [2.271121, 0.170335, 13.978851], [-0.670768, 5.26451, 17.471881], [0.311109, 6.962966, 15.850204], [-0.671519, 5.266121, 13.984634], [-0.670351, 1.868041, 17.471447], [0.309126, 3.565881, 15.849574], [-0.67321, 1.868735, 13.980543], [5.212515, 8.660615, 17.471429], [0.310133, 0.170009, 15.847848], [5.212692, 8.659494, 13.979409], [-3.611764, 6.962701, 17.47144], [-2.63112, 8.661085, 15.848148], [-3.611419, 6.964045, 13.980168], [8.153594, 3.566299, 17.4713], [-2.632092, 5.265093, 15.849091], [8.151517, 3.567363, 13.978805]]}}, "run_times": ["r²SCAN+rVV10 relaxation of a free sheet in VASP, on 10×10 k-points (3 atoms): 259 s on 16 vCPUs (AMD EPYC).", "r²SCAN and HSE06 bands of a free sheet in VASP, on 18×18 k-points, 2 runs (3 atoms): 241 to 279 s each on 16 vCPUs (Intel Xeon).", "r²SCAN bands of a free sheet with spin–orbit coupling in VASP, on 36×36 k-points, 2 runs (3 atoms): 333 to 435 s each on 16 vCPUs (AMD EPYC, Intel Xeon).", "r²SCAN+rVV10 relaxation of a free sheet in VASP, on 9×9 k-points (3 atoms): 325 s on 16 vCPUs (Intel Xeon).", "r²SCAN+rVV10 search for the stack's spacing in VASP, on 2×2 k-points (75 atoms): 9,200 s on 60 vCPUs (Intel Xeon).", "r²SCAN+rVV10 relaxation of the stack in VASP, on 2×2 k-points (75 atoms): 1,803 s on 60 vCPUs (AMD EPYC).", "r²SCAN+rVV10 energy and dipole of the stack in VASP, on 2×2 k-points (75 atoms): 483 s on 60 vCPUs (AMD EPYC).", "r²SCAN+rVV10 energy and dipole of the stack's lower sheet in VASP, on 2×2 k-points (39 atoms): 411 s on 60 vCPUs (AMD EPYC).", "r²SCAN+rVV10 energy and dipole of the stack's upper sheet in VASP, on 2×2 k-points (36 atoms): 516 s on 60 vCPUs (AMD EPYC)."]}